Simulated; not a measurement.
{"formula": "CaCr2O7", "space_group": "P2_1", "property": "band gap under pressure", "method": {"name": "r²SCAN, from cells of slightly less and more volume with the shape and atoms relaxed, at 0 K", "program": "dft", "known_error": "In our tests of r²SCAN on nine mostly stiff crystals without moments, the gap's dE/d ln V was on average 1.0 eV from the measured one and its dE/dP 7 meV per GPa, though a soft crystal's error per GPa can be many times that."}, "notes": ["The remaining notes are on the crystal's structure and ground state.", "In a chromate or an alkali metal's vanadate, the gap in r²SCAN can be too wide, as four were by 15 to 23% in our tests."], "caution": "Some of these results are doubtful; see the notes after them.", "values": {"gap_slope_with_pressure_meV_per_GPa": null, "gap_slope_with_log_volume_eV": null, "least_direct_gap_slope_with_log_volume_eV": null, "hydrostatic_bulk_modulus_GPa": null}, "structure": {"cell": {"a": 6.745, "b": 7.249, "c": 7.215, "beta": 104.95}, "sites": [["Ca", "2a", 0.1295, 0, 0.0324], ["Cr", "2a", 0.2485, 0.9132, 0.571], ["Cr", "2a", 0.3527, 0.4981, 0.0871], ["O", "2a", 0.1093, 0.9855, 0.7079], ["O", "2a", 0.1745, -0.0011, 0.357], ["O", "2a", 0.198, 0.3215, 0.0368], ["O", "2a", 0.2018, 0.6773, 0.0515], ["O", "2a", 0.2496, 0.6967, 0.5658], ["O", "2a", 0.494, 0.4908, 0.32], ["O", "2a", 0.4921, 0.0022, 0.0467]], "relaxed_in": "r²SCAN", "starting_structure": "a calculated one from the Alexandria database"}, "ground_state": {"method": "r²SCAN", "program": "dft", "energy_above_hull_meV_per_atom": 41, "band_gap_eV": 2.53, "magnetic_order": "none"}, "notes_on_the_results": {"notes": ["Under pressure the structure rearranges, with atoms moving by up to 0.14 Å, so the numbers that follow may be far off, and don't count as results. With 2% less and more volume (steps of 0.02 in ln V), and the shape and atoms relaxed, the pressure changes by +0.56 and −0.63 GPa, which is a bulk modulus of 30.0 GPa. Each 1% of volume changes a by 0.27%, b by 0.40% and c by 0.31%, and the angles too. The r²SCAN gap changes by −6 meV when squeezed and by −2 meV when stretched. Those make no single slope, as the bottom of the conduction bands moves to another k-point when squeezed. The squeezed side alone gives a dE/d ln V of 0.28 eV and the stretched side −0.12, and neither counts as a result. The least direct gap changes by −5 meV when squeezed and by −2 meV when stretched, so its dE/d ln V is 0.08 eV and its dE/dP is −2.7 meV per GPa.", "Its elastic constants didn't settle whether the structure is mechanically stable, and these results are for it with its symmetry kept."]}, "run_times": {"this_property": ["r²SCAN relaxation in a fixed cell, 9 runs (20 atoms, 120 k-points): from 24 s (4 steps) to 52 s (7 steps) on 16 vCPUs (AMD EPYC), summing to 5.7 min.", "r²SCAN single point with band energies, 3 runs (20 atoms, 30 k-points): from 12 s (bands at 55 k-points) to 15 s (bands at 50 k-points) on 16 vCPUs (AMD EPYC), summing to 41 s.", "Together these used 1.7 vCPU-hours."]}}